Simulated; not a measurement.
{"formula": "Sr2AlHO3", "space_group": "I4mm", "property": "band gap", "method": {"name": "HSE06, without phonons or spin–orbit coupling, but for the values that name the coupling", "program": "dft", "known_error": "In our tests on crystals other than halides to which it gave 4 to 6 eV, HSE06 missed 14 measured band gaps by 0.4 eV on average, nearly always too narrow, and 28 edges of absorption by as much, either way."}, "notes": ["Coordinates of k are in the reciprocal axes of the conventional cell."], "structure": {"cell": {"a": 3.754, "c": 12.841}, "sites": [["Sr", "2a", 0, 0, 0], ["Sr", "2a", 0, 0, 0.2744], ["Al", "2a", 0, 0, 0.621], ["O", "2a", 0, 0, 0.4766], ["O", "4b", 0, 0.5, 0.1426], ["H", "2a", 0, 0, 0.8062]], "relaxed_in": "r²SCAN", "starting_structure": "a calculated one, made by putting other elements into a structure from the Materials Project or the Crystallography Open Database and relaxing it with the learned potential PET-OMat"}, "values": {"band_gap_eV": 5.25, "gap_type": "indirect", "valence_top_at": "zone-boundary point k = (0.5, 0.5, 0)", "conduction_bottom_at": "zone-boundary point k = (0.5, 0, 0.5)", "least_direct_gap_eV": 5.94, "least_direct_gap_at": "zone-boundary point k = (0.5, 0.5, 0)", "band_gap_with_spin_orbit_eV": 5.25}, "ground_state": {"method": "r²SCAN", "program": "dft", "energy_above_hull_meV_per_atom": 20, "band_gap_eV": 4.29, "magnetic_order": "none"}, "notes_on_the_results": {"notes": ["Spin–orbit coupling doesn't change the gap in r²SCAN on this structure, and so is taken not to change HSE06's."]}, "run_times": {"this_property": ["HSE06 single point with band energies (7 atoms, 75 k-points, bands at 5 k-points): 7 s on 16 vCPUs (AMD EPYC).", "r²SCAN+SOC single point with band energies (7 atoms, 100 k-points, with a search for the band edges over many further k-points): 9 s on 16 vCPUs (Intel Xeon).", "Together these used 4.3 vCPU-minutes.", "Of these, the runs added for a study of the band edges with spin–orbit coupling (methods run: r²SCAN+SOC) used 2.4 vCPU-minutes.", "A calculation may also rest on runs that weren't added for it."]}}